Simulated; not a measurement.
{"property": "local vibrational modes of a defect", "host": "germanium", "formula": "Ge", "defect": "N on a site of Ge paired with an interstitial O", "symbol": "N_Ge–O_i", "charge": "+1", "space_group_of_the_host": "Fd-3m", "series": ["Local modes of an interstitial O paired with another defect, in germanium", "Local modes of N_Ge–O_i in germanium, by charge", "Local modes of N_Ge–O_i(+1) across hosts"], "method": "Every value is calculated by DFT, and not measured, in the plane-wave PAW program VASP 6.6.1, and is in the meta-GGA r²SCAN unless it's under another method's name. The cell has 64 sites, on the measured lattice (at 298 K, doi:10.1107/S0021889875010965), with a shifted 2×2×2 k-mesh, a cutoff of 500 eV and the PAW files Ge_d, N_GW_new and O_GW_new. Its charge has a uniform background, and its forces no correction for that. Each run began with a rough one in PBEsol, from neutral atoms, whose mismatch in charge can set off a BRMIX warning there. The form and spin that it starts from were the lowest at this charge in HSE06, in a search of many sites, shapes and spins in our DFT code, on an earlier build, in which this charge is stable for some Fermi levels. That leaves out states whose carrier spreads into the host's bands. Such a search misses a lower form in about 4% of cases. r²SCAN relaxed that start, and moved each light atom (O#1 and N#2) by ±0.02 Å along three axes. The other force constants began as the perfect supercell's in r²SCAN, with guessed springs for new bonds. Those that a local mode needs were then calculated, by further moves along it, until at least 95% of it lay along calculated moves. That analysis is by our own code. To compare methods, r²SCAN, the screened hybrid HSE06 and the GGAs PBEsol and RPBE were each set to relax the defect in a cell of 64 sites with one k-point, and to move it there along the highest of those modes, up to three (only the highest of a degenerate set), allowing for a small change in their shape. All keep that one lattice. Each method's own would change its values. There is no dispersion term, spin–orbit coupling, temperature or zero-point expansion of the lattice.", "lab_check": "For modes of heavier atoms, r²SCAN passed a check against 45 measured lines in semiconductors, with none in an oxide. It found no mode for one. Its harmonic values of the rest were 2.0% off on average and 9% at worst, and its changes between defects in one host were 8% off, with the right sign in 269 of the 270 that were over 3%. HSE06 was about 2% off, and PBEsol and RPBE 3 to 4% too low. Over both H and heavier atoms, 45 isotope shifts were 4.6% off. Most of the measured lines were read in abstracts, reviews and tables, and no mode in a gap of the host's bands was among them.", "known_error": "No larger cell was tried in this host. In silicon, a cell of this size with this k-mesh mostly gave wavenumbers up to 3% lower than one of 216 sites, and another structure for H beside Pt or Ag. Harder PAW files at 950 eV changed 115 defects' modes by 0.5% on average and 7% at most. Moving every atom changed three defects' by at most 0.2%. A mode near a band's edge can count as local in one cell and not in another, and one can be missed if it's weakly localised, above all in a gap, or if it lies mostly on a displaced neighbour. Under 1,000 cm⁻¹ HSE06's values, which come from its forces, are now and then rough. ", "definitions": "A local mode here lies outside the perfect crystal's phonon bands (over 1% above their top, or in a gap and 2.5% clear of them), and has at least 30% of its kinetic energy on the light atoms and their neighbours. The defect's other atoms may have modes of their own, which are given apart, and only where they were calculated and lie over 2% above the bands. The point group is that of the atoms within about 3 Å of the defect, to 0.05 Å. Modes that it makes degenerate are given as one, at their mean, since the cell's shape and its k-points can split them, and can lower the point group too. Wavenumbers are harmonic unless they're called anharmonic, and are for each element's commonest isotope. Whether a mode shows in infrared absorption or Raman scattering isn't calculated. A light atom's force constants and own wavenumbers are with every other atom held, along its three principal axes, and aren't lines of a spectrum. Its quartiles are those of the wavenumbers among which its kinetic energy along that axis is shared once all atoms move. Inside the host's bands these are rough, since they rest mostly on the perfect crystal's force constants, and are no sharp lines. A small v is a vacancy.", "notes": ["In the search this charge was not stable in r²SCAN, so it may not occur in equilibrium."], "structure_in_r²SCAN": {"shape": "One O lies between the sites, with 2 Ge at 1.75 to 1.81 Å. One N lies on a 4-fold site of Ge, with 4 Ge at 2.04 to 2.18 Å. Those two atoms are 2.68 Å apart. Of the host's other atoms, these have drawn apart: Ge–Ge from 2.45 to 3.32 Å.", "point_group": "Cs", "atoms_Å": {"O#1": "0.000 0.000 0.000", "N#2": "1.895 1.897 0.077", "Ge#3": "0.774 0.776 1.361", "Ge#4": "-1.262 -1.260 -0.283", "Ge#5": "3.080 3.082 1.255", "Ge#6": "3.002 0.538 -1.222", "Ge#7": "0.536 3.004 -1.222"}, "largest_force_left_eV/Å": 0.008}, "electrons_in_r²SCAN": {"net_spin_μB": 0, "least_gap_within_one_spin_at_the_k_point_eV": 0.35, "energies_of_other_net_spins_above_it_unrelaxed_with_64_sites_and_one_k_point_eV": {"2 μB": 0.43}}, "top_of_the_host's_phonon_bands_in_r²SCAN": "297 cm⁻¹, from the force constants of a perfect cell of 216 sites.", "local_modes": [{"r²SCAN_wavenumber_cm⁻¹": 850, "degeneracy": 1, "lies": "186% above the host's phonon bands", "motion": "O#1 moves to and fro between Ge#3 and Ge#4, lengthening one distance as it shortens the other: an asymmetric stretch.", "shares_of_its_kinetic_energy": {"O#1": 0.91, "Ge#3": 0.06, "Ge#4": 0.03}, "moves_for_a_longest_of_1": {"O#1": "-0.59 -0.59 -0.56", "N#2": "0.08 0.08 0.01", "Ge#3": "0.05 0.05 0.10", "Ge#4": "0.06 0.06 0.01"}, "changes_of_bonds_with_those_moves": {"O#1–Ge#3": 1.07, "O#1–Ge#4": -0.99}, "direction_of_O#1's_move": "1° from a ⟨111⟩ direction", "isotopes_in_r²SCAN": [{"change": "¹⁸O in place of ¹⁶O at O#1", "wavenumber_cm⁻¹": 806, "shift_cm⁻¹": -43.9}], "by_method_with_64_sites_and_one_k_point_cm⁻¹": {"r²SCAN": 856, "HSE06": 879, "PBEsol": 810, "RPBE": 796}, "methods'_range_as_%_of_their_mean": 10.0}, {"r²SCAN_wavenumber_cm⁻¹": 524, "degeneracy": 1, "lies": "77% above the host's phonon bands", "shares_of_its_kinetic_energy": {"N#2": 0.85, "O#1": 0.07, "Ge#3": 0.04}, "moves_for_a_longest_of_1": {"O#1": "0.07 0.07 -0.25", "N#2": "-0.70 -0.71 -0.06", "Ge#3": "0.06 0.06 0.05", "Ge#5": "0.04 0.04 0.02"}, "changes_of_bonds_with_those_moves": {"O#1–Ge#3": 0.22, "N#2–Ge#3": -0.78, "N#2–Ge#5": 0.91, "N#2–Ge#6": -0.12, "N#2–Ge#7": -0.11}, "direction_of_N#2's_move": "3° from a ⟨110⟩ direction", "isotopes_in_r²SCAN": [{"change": "¹⁸O in place of ¹⁶O at O#1", "wavenumber_cm⁻¹": 522, "shift_cm⁻¹": -1.9}, {"change": "¹⁵N in place of ¹⁴N at N#2", "wavenumber_cm⁻¹": 509, "shift_cm⁻¹": -14.8}], "by_method_with_64_sites_and_one_k_point_cm⁻¹": {"r²SCAN": 522, "HSE06": 529, "PBEsol": 503, "RPBE": 510}, "methods'_range_as_%_of_their_mean": 4.9}, {"r²SCAN_wavenumber_cm⁻¹": 431, "degeneracy": 1, "lies": "45% above the host's phonon bands", "motion": "It's shared by O#1 and N#2.", "shares_of_its_kinetic_energy": {"N#2": 0.34, "O#1": 0.32, "Ge#3": 0.18, "Ge#4": 0.13}, "moves_for_a_longest_of_1": {"O#1": "0.42 0.42 -0.69", "N#2": "0.33 0.33 -0.88", "Ge#3": "0.05 0.05 0.31", "Ge#4": "-0.19 -0.19 -0.01", "Ge#5": "-0.02 -0.02 0.06"}, "changes_of_bonds_with_those_moves": {"O#1–Ge#3": 0.46, "O#1–Ge#4": 0.74, "N#2–Ge#3": 1.06, "N#2–Ge#5": 0.14, "N#2–Ge#6": -0.48, "N#2–Ge#7": -0.48}, "direction_of_N#2's_move": "27° from a ⟨111⟩ direction", "isotopes_in_r²SCAN": [{"change": "¹⁸O in place of ¹⁶O at O#1", "wavenumber_cm⁻¹": 423, "shift_cm⁻¹": -7.1}, {"change": "¹⁵N in place of ¹⁴N at N#2", "wavenumber_cm⁻¹": 426, "shift_cm⁻¹": -4.4}], "by_method_with_64_sites_and_one_k_point_cm⁻¹": {"r²SCAN": 418, "HSE06": 427, "PBEsol": 407, "RPBE": 406}, "methods'_range_as_%_of_their_mean": 5.0}, {"r²SCAN_wavenumber_cm⁻¹": 396, "degeneracy": 1, "lies": "33% above the host's phonon bands", "motion": "It's shared by O#1 and N#2.", "shares_of_its_kinetic_energy": {"N#2": 0.63, "O#1": 0.14, "Ge#4": 0.11, "Ge#3": 0.06, "Ge#5": 0.03}, "moves_for_a_longest_of_1": {"O#1": "-0.19 -0.18 0.36", "N#2": "-0.11 -0.11 -0.99", "Ge#3": "-0.09 -0.09 -0.05", "Ge#4": "0.13 0.13 0.00", "Ge#5": "0.03 0.03 0.08"}, "changes_of_bonds_with_those_moves": {"O#1–Ge#3": -0.23, "O#1–Ge#4": -0.38, "N#2–Ge#3": 0.57, "N#2–Ge#5": 0.78, "N#2–Ge#6": -0.61, "N#2–Ge#7": -0.6}, "direction_of_N#2's_move": "9° from a ⟨100⟩ direction", "isotopes_in_r²SCAN": [{"change": "¹⁸O in place of ¹⁶O at O#1", "wavenumber_cm⁻¹": 392, "shift_cm⁻¹": -4.0}, {"change": "¹⁵N in place of ¹⁴N at N#2", "wavenumber_cm⁻¹": 387, "shift_cm⁻¹": -9.1}]}, {"r²SCAN_wavenumber_cm⁻¹": 368, "degeneracy": 1, "lies": "24% above the host's phonon bands", "shares_of_its_kinetic_energy": {"N#2": 0.84, "Ge#3": 0.05, "Ge#5": 0.04}, "moves_for_a_longest_of_1": {"N#2": "0.71 -0.71 0.00", "Ge#3": "-0.07 0.07 0.00", "Ge#5": "-0.07 0.07 0.00", "Ge#6": "-0.04 0.03 -0.03", "Ge#7": "-0.03 0.04 0.03"}, "changes_of_bonds_with_those_moves": {"N#2–Ge#6": -0.82, "N#2–Ge#7": 0.82}, "direction_of_N#2's_move": "0° from a ⟨110⟩ direction", "isotopes_in_r²SCAN": [{"change": "¹⁵N in place of ¹⁴N at N#2", "wavenumber_cm⁻¹": 357, "shift_cm⁻¹": -10.3}]}], "light_atoms_in_r²SCAN": [{"atom": "O#1", "neighbours_Å": {"Ge#3": 1.748, "Ge#4": 1.806}, "angle_between_them_°": 138, "principal_axes": [{"axis": "-0.59 -0.59 -0.56", "force_constant_eV/Å²": 38.6, "own_wavenumber_cm⁻¹": 810, "quartiles_cm⁻¹": [850, 850, 850]}, {"axis": "-0.40 -0.39 0.83", "force_constant_eV/Å²": 6.76, "own_wavenumber_cm⁻¹": 339, "quartiles_cm⁻¹": [180, 400, 430]}, {"axis": "-0.71 0.71 0.00", "force_constant_eV/Å²": 0.87, "own_wavenumber_cm⁻¹": 122, "quartiles_cm⁻¹": [40, 130, 130]}]}, {"atom": "N#2", "neighbours_Å": {"Ge#3": 2.039, "Ge#5": 2.049, "Ge#6": 2.182, "Ge#7": 2.182}, "principal_axes": [{"axis": "-0.71 -0.71 -0.03", "force_constant_eV/Å²": 13.2, "own_wavenumber_cm⁻¹": 507, "quartiles_cm⁻¹": [520, 520, 520]}, {"axis": "-0.02 -0.02 1.00", "force_constant_eV/Å²": 7.73, "own_wavenumber_cm⁻¹": 388, "quartiles_cm⁻¹": [400, 400, 430]}, {"axis": "-0.71 0.71 0.00", "force_constant_eV/Å²": 6.23, "own_wavenumber_cm⁻¹": 348, "quartiles_cm⁻¹": [370, 370, 370]}]}], "bonds_by_method_with_64_sites_and_one_k_point_Å": {"mean from O#1 to Ge#3 and Ge#4": {"r²SCAN": 1.774, "HSE06": 1.761, "PBEsol": 1.784, "RPBE": 1.796}, "mean from N#2 to Ge#3 and Ge#5": {"r²SCAN": 2.045, "HSE06": 2.042, "PBEsol": 2.043, "RPBE": 2.055}}, "host_crystal": {"primitive_cell_Å": ["0.0000 2.8289 -2.8289", "-2.8285 -2.8288 0.0000", "0.0000 2.8289 2.8289"], "supercell_matrices": {"64 sites": [[2, 4, 2], [2, 0, 2], [2, 0, -2]]}}, "run_times": ["r²SCAN relaxation, force constants and local modes, in VASP, in the small cell, on a 2×2×2 k-mesh (65 atoms): 7,475 s on 32 vCPUs (AMD EPYC).", "r²SCAN relaxation and displacements, in VASP, in the small cell (65 atoms): 2,013 s on 16 vCPUs (AMD EPYC).", "HSE06 relaxation and displacements, in VASP, in the small cell (65 atoms): 3,622 s on 32 vCPUs (Intel Xeon).", "PBEsol relaxation and displacements, in VASP, in the small cell (65 atoms): 1,541 s on 16 vCPUs (Intel Xeon).", "RPBE relaxation and displacements, in VASP, in the small cell (65 atoms): 1,214 s on 16 vCPUs (AMD EPYC).", "r²SCAN single point at another spin, in VASP, in the small cell (65 atoms): 150 s on 32 vCPUs (AMD EPYC)."]}